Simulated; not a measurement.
{"material": "Al0.67Sc0.33N with La on 16.7% of the cation sites, as a (0001) film at +2% biaxial strain", "series": ["Wurtzites with 8 La on cation sites, in a cell of 48 formula units, as a film at +2% strain: the host changes", "Al0.67Sc0.33N with 8 X on cation sites, in a cell of 48 formula units, as a film at +2% strain: the element X changes", "Al0.67Sc0.33N with n La on cation sites, in a cell of 48 formula units, as a film at +2% strain: the number n changes", "Al0.67Sc0.33N with 8 La on cation sites, in a cell of 48 formula units, as a film: the strain changes"], "method": "Plane-wave PAW DFT in our DFT code, with static nuclei, in a neutral periodic cell of 48 formula units, Al24Sc16La8N48. Structures were searched with the learned potential PET-MAD, which also proposed the steps, and relaxed on r²SCAN+rVV10's forces at the k-point (¼, ¼, ¼). Values in r²SCAN, PBEsol and LDA are each relaxed again in that functional, on its own lattice, and HSE06's are single points on the r²SCAN+rVV10 structures. Energies, gaps and charges are taken on four k-points that include Γ, after a search for lower electronic states, which also tries spin in the main method, and in the others if the gap is narrow. A gap is between the last filled and the first empty level there, a defect's included. The smooth cutoff is centred at 570 eV, or 510 eV in HSE06. The film is a bulk cell with no surfaces, whose plane is held at this strain from the same composition's stress-free wurtzite phase (positive is tensile). Its height is free. The cations are in one fixed quasi-random arrangement. Coordinations are Hoppe's effective ones, with their weighted bond lengths. The layered structure is the wurtzite's own cell, relaxed with each column's mean buckling held at zero, so it needn't be a minimum. Two cells' levels are lined up by the mean electrostatic potential at their N atoms. There is no vibrational, surface or interface energy.", "known_errors": ["The checks against measurements give mean differences, for r²SCAN+rVV10 unless another method is named. Our marks were set beforehand. A value's is in brackets, and changes between compositions or stresses have to be within 50% of their size, with 80% going the right way.", "The lattice constant a, against AlScN and GaScN films: 0.8% off on 13 values (mark 1%); the changes are 31% off; 9 of 9 go the right way. This met our marks.", "The ratio c/a, against AlScN, AlBN, GaScN and ZnMgO films: 0.9% off on 20 values (mark 1.5%); the changes are 33% off; 12 of 12 go the right way. This met our marks.", "The HSE06 gap, against AlScN, AlBN, AlYN and ZnMgO films: 12% off on 13 values (mark 10%); the changes are 39% off; 7 of 8 go the right way. This missed our marks.", "The dopant's share past which rock salt is lower than wurtzite, against where it first appears in films: 33% off on 4 values (mark 25%). This missed our marks. It's 49% against 35 to 40% in AlScN, 37% against 58% in ZnMgO, and 19% against 30% in AlCrN.", "Other dopants weren't checked, nor the effects of vacancies or strain.", "VASP's r²SCAN+rVV10 differs by 1% on 7 energies (of 339 meV per formula unit on average).", "In undoped crystals, on 33 energies (of 350 meV per formula unit on average), the differences from the RPA are 3% for r²SCAN+rVV10, 5% for r²SCAN, 9% for PBEsol, 6% for LDA and 4% for HSE06.", "A doped cell's stress-free phases are searched twice, the second time harder. So a lower form may remain.", "Another quasi-random arrangement of the dopants changed 36 energies between phases by 5% on average, and 27 meV per formula unit at most."], "energy_over_the_wurtzite_phase_meV_per_formula_unit": {"layered hexagonal (held flat)": {"r²SCAN+rVV10": 176.7, "r²SCAN": 182.8, "PBEsol": 142.3, "LDA": 141.4, "HSE06": 179.4, "methods_agree_on_the_sign": "yes"}}, "lowest_of_these": {"r²SCAN+rVV10": "wurtzite", "r²SCAN": "wurtzite", "PBEsol": "wurtzite", "LDA": "wurtzite", "HSE06": "wurtzite"}, "changes": {"from": "Al0.67Sc0.33N with La on 16.7% of the cation sites, as a (0001) film at 0% biaxial strain", "the layered hexagonal (held flat) phase's energy over the wurtzite phase's, in meV per formula unit": {"r²SCAN+rVV10": -76.5, "r²SCAN": -74.1, "PBEsol": -72.7, "HSE06": -75.8, "methods_agree_on_the_sign": "yes among these, but there is no value in LDA", "note": "The other case's record lists a doubt on this."}, "the wurtzite phase's gap, in eV": {"r²SCAN+rVV10": -0.08, "r²SCAN": -0.08, "PBEsol": -0.08, "LDA": -0.09, "HSE06": -0.09, "methods_agree_on_the_sign": "yes"}, "the wurtzite phase's last filled and first empty levels, in eV": {"HSE06": [0.0, -0.09]}}, "phases": {"wurtzite": {"search": "PET-MAD relaxed 17 starts, of which 17 kept this phase, and r²SCAN+rVV10 refined 1.", "r²SCAN+rVV10": {"a_A": 3.485, "c_A": 5.037, "c_over_a": 1.445, "mean_u": 0.4107, "least_and_most_buckling_of_a_column_A": [0.15, 0.66], "volume_per_cation_site_A3": 26.49, "by_element": {"Al": {"coordination": 3.9, "bond_A": 1.933, "bader_charge_e": 2.47}, "Sc": {"coordination": 4.1, "bond_A": 2.129, "bader_charge_e": 1.88}, "La": {"coordination": 4.3, "bond_A": 2.393, "bader_charge_e": 1.81}, "N": {"coordination": 3.4, "bond_A": 2.005, "bader_charge_e": -2.17}}, "mean_stress_in_the_plane_GPa": 3.8}, "r²SCAN": {"a_A": 3.491, "c_A": 5.054}, "PBEsol": {"a_A": 3.488, "c_A": 4.997}, "LDA": {"a_A": 3.459, "c_A": 4.947}, "gap_eV": {"r²SCAN+rVV10": 2.4, "r²SCAN": 2.42, "PBEsol": 2.02, "LDA": 2.03, "HSE06": 3.15}}, "layered hexagonal (held flat)": {"r²SCAN+rVV10": {"a_A": 3.485, "c_A": 4.717, "c_over_a": 1.353, "mean_u": 0.5, "least_and_most_buckling_of_a_column_A": [0.0, 0.0], "volume_per_cation_site_A3": 24.81, "by_element": {"Al": {"coordination": 3.6, "bond_A": 1.914, "bader_charge_e": 2.48}, "Sc": {"coordination": 4.4, "bond_A": 2.114, "bader_charge_e": 1.87}, "La": {"coordination": 4.4, "bond_A": 2.365, "bader_charge_e": 1.78}, "N": {"coordination": 3.4, "bond_A": 1.989, "bader_charge_e": -2.16}}, "mean_stress_in_the_plane_GPa": -7.4}, "r²SCAN": {"a_A": 3.491, "c_A": 4.749}, "PBEsol": {"a_A": 3.488, "c_A": 4.661}, "LDA": {"a_A": 3.459, "c_A": 4.607}, "gap_eV": {"r²SCAN+rVV10": 1.45, "r²SCAN": 1.47, "PBEsol": 1.09, "LDA": 1.08, "HSE06": 2.05}, "last_filled_and_first_empty_levels'_shifts_from_the_wurtzite_phase_eV": {"HSE06": [0.6, -0.51]}}}, "r²SCAN+rVV10_structure_of_the_wurtzite_phase": {"cell_A": [[10.455, 0.0, 0.0], [0.0, 12.073, 0.0], [0.0, 0.0, 10.075]], "fractional_positions": {"Al": "0.0019 0.0073 0.0074; 0.1667 0.2352 0.0173; 0.9879 0.1467 0.2477; 0.9948 0.9967 0.5018; 0.9970 0.1453 0.7575; 0.1616 0.9306 0.2542; 0.0261 0.5050 0.5150; 0.0025 0.6783 0.7741; 0.1568 0.9253 0.7579; 0.3477 0.1623 0.2564; 0.5006 0.3989 0.2748; 0.5157 0.2465 0.4992; 0.3507 0.5006 0.0191; 0.4920 0.7585 0.0132; 0.4977 0.9273 0.2520; 0.4796 0.7606 0.4963; 0.4905 0.9180 0.7628; 0.8458 0.2365 0.0061; 0.6700 0.1737 0.2433; 0.8415 0.2290 0.5000; 0.6744 0.1554 0.7638; 0.8331 0.9292 0.2475; 0.6316 0.5054 0.4651; 0.8422 0.9251 0.7743", "Sc": "0.1797 0.4118 0.2268; 0.0072 0.4887 0.9972; 0.1692 0.7647 0.9837; 0.1560 0.7634 0.5144; 0.3247 0.0007 0.0031; 0.4921 0.2517 0.9856; 0.3329 0.9937 0.4871; 0.3308 0.1547 0.7400; 0.5063 0.4092 0.7067; 0.3341 0.6870 0.2374; 0.3428 0.5222 0.4739; 0.3312 0.6803 0.7491; 0.6649 0.0044 0.9901; 0.8517 0.3904 0.2799; 0.8287 0.7659 0.9917; 0.6469 0.6817 0.2368", "La": "0.1514 0.2481 0.4748; 0.1986 0.4129 0.7606; 0.0002 0.6728 0.2394; 0.6684 0.0171 0.5002; 0.8458 0.3950 0.7195; 0.6676 0.4770 0.0291; 0.8165 0.7482 0.5115; 0.6437 0.6614 0.7542", "N": "0.0001 0.9975 0.1936; 0.1675 0.2259 0.2113; 0.9697 0.1389 0.4327; 0.1759 0.4430 0.4473; 0.9969 0.9925 0.6971; 0.1487 0.2220 0.7069; 0.0039 0.1625 0.9523; 0.1907 0.4061 0.0035; 0.0006 0.4807 0.1985; 0.1791 0.7846 0.1884; 0.0056 0.6556 0.4739; 0.1492 0.9301 0.4433; 0.0212 0.5280 0.7160; 0.1532 0.7659 0.7320; 0.9999 0.6680 0.9695; 0.1504 0.9356 0.9441; 0.3337 0.0070 0.2165; 0.5011 0.2520 0.1977; 0.3710 0.1618 0.4469; 0.4919 0.3999 0.4623; 0.3271 0.9866 0.7074; 0.5225 0.2289 0.6928; 0.3210 0.1684 0.9501; 0.4763 0.4178 0.9237; 0.3690 0.5002 0.2104; 0.4909 0.7791 0.1959; 0.3229 0.6955 0.4480; 0.4947 0.9064 0.4368; 0.3615 0.5252 0.6785; 0.4829 0.7777 0.6851; 0.3451 0.6606 0.9673; 0.4878 0.9061 0.9494; 0.6608 0.0118 0.2133; 0.8385 0.2267 0.1918; 0.6765 0.2059 0.4271; 0.9084 0.3796 0.4782; 0.6630 0.9924 0.7474; 0.8331 0.1956 0.6855; 0.6787 0.1780 0.9496; 0.8536 0.3885 0.9593; 0.6685 0.4784 0.2719; 0.8087 0.7767 0.2068; 0.6122 0.6604 0.4483; 0.8527 0.9209 0.4344; 0.6679 0.4906 0.6500; 0.8461 0.7656 0.7565; 0.6488 0.6745 0.9970; 0.8465 0.9385 0.9598"}}, "run_times": ["one phase's search with PET-MAD, and its r²SCAN+rVV10 relaxations in our DFT code, 2 runs (96 atoms): 278 to 316 s each on 8 vCPUs (AMD EPYC).", "one phase's r²SCAN+rVV10 relaxations in our DFT code as a clamped film, with starts and steps from PET-MAD (96 atoms): 154 s on 8 vCPUs (AMD EPYC).", "one route's r²SCAN+rVV10 relaxations and elastic bands in our DFT code, with starts and steps from PET-MAD (96 atoms): 2,063 s on 8 vCPUs (Intel Xeon).", "r²SCAN+rVV10 single points in our DFT code, with a search for lower electronic states and Bader charges (96 atoms): 569 s on 8 vCPUs (AMD EPYC).", "the phases, bands and saddle relaxed again in r²SCAN, in our DFT code, with steps from PET-MAD (96 atoms): 989 s on 8 vCPUs (Intel Xeon).", "r²SCAN single points in our DFT code, with a search for lower electronic states (96 atoms): 449 s on 8 vCPUs (AMD EPYC).", "the phases, bands and saddle relaxed again in PBEsol, in our DFT code, with steps from PET-MAD (96 atoms): 644 s on 8 vCPUs (AMD EPYC).", "PBEsol single points in our DFT code, with a search for lower electronic states (96 atoms): 78 s on 8 vCPUs (AMD EPYC).", "the phases, bands and saddle relaxed again in LDA, in our DFT code, with steps from PET-MAD (96 atoms): 600 s on 8 vCPUs (AMD EPYC).", "LDA single points in our DFT code, with a search for lower electronic states (96 atoms): 179 s on 8 vCPUs (Intel Xeon).", "HSE06 single points in our DFT code, with a search for lower electronic states (96 atoms): 2,606 s on 16 vCPUs (Intel Xeon)."]}